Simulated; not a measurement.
{"formula": "Mg2CdTe3", "space_group": "Cc", "property": "relaxed structure and formation energy", "method": {"name": "r²SCAN+rVV10", "program": "dft", "known_error": "On compounds with a large volume per atom in our tests, it missed measured formation enthalpies by 0.06 eV per atom and volumes by 1.7% on average. Its competing phases and elements may have used one too. Put on one zero, their energies agreed within 0.13 meV per atom in nine of ten, but about one magnetic run in fifty ended in another state."}, "notes": ["A learned potential took the relaxation's first steps, and DFT finished it. No distortion of lower symmetry was looked for, except any that an order of spins or orbitals brings, so the crystal may be unstable against one.", "The values with spin–orbit coupling rest on a further run, with no atom moved. All the others leave it out.", "The hull is built from a list of measured and predicted phases of these elements, in the same method. Most of those were relaxed by a learned potential and then loosely by DFT, which in a few left the potential's cell as it was.", "A label such as Mg1 counts that element's sites, in the structure's order.", "The formation energy is relative to hcp Mg, hcp Cd and trigonal Te.", "Our list of phases has no other structure of this formula, so none was compared.", "The gap in r²SCAN+rVV10 is typically 20 to 30% too narrow, by our tests.", "With spin–orbit coupling a gap in r²SCAN+rVV10 is usually too narrow, so it needn't be nearer the real one than the gap without."], "structure": {"cell": {"a": 7.914, "b": 13.713, "c": 7.921, "beta": 109.45}, "sites": [["Mg", "4a", 0, 0.0831, 0], ["Mg", "4a", 0.0017, 0.2495, 0.5001], ["Cd", "4a", 0.0016, 0.4161, 1.0007], ["Te", "4a", 0.3733, 0.0853, 0.122], ["Te", "4a", 0.3748, 0.2524, 0.6272], ["Te", "4a", 0.3806, 0.4166, 0.1272]], "relaxed_in": "r²SCAN+rVV10", "before_relaxation": {"source": "a calculated one from the Alexandria database", "space_group": "Cc", "cell": {"a": 8.013, "b": 13.884, "c": 8.017, "beta": 109.53}, "sites": [["Mg", "4a", 0, 0.0828, 0], ["Mg", "4a", 0.0022, 0.2493, 0.4996], ["Cd", "4a", 0.0014, 0.4156, 0.9988], ["Te", "4a", 0.373, 0.0854, 0.1197], ["Te", "4a", 0.375, 0.2528, 0.6267], ["Te", "4a", 0.3812, 0.4164, 0.127]]}}, "values": {"formation_energy_eV_per_atom": -0.856, "energy_above_hull_meV_per_atom": 2, "cohesive_energy_eV_per_atom": 2.94, "band_gap_eV": 2.4, "gap_is_direct": true, "least_direct_gap_eV": 2.4, "density_g_per_cm3": 4.46, "volume_Å3_per_atom": 33.77, "magnetic_order": "none", "formation_energy_with_spin_orbit_eV_per_atom": -0.847, "band_gap_with_spin_orbit_eV": 2.14, "least_direct_gap_with_spin_orbit_eV": 2.14, "dimensions_of_bonding": 3, "is_polar": true, "nearest_neighbours_Å": {"Mg–Te": 2.78, "Cd–Te": 2.83}, "neighbours": {"Mg1": "4 Te (3 at 2.78 and 1 at 2.79 Å) [MgTe₄ tetrahedron]", "Mg2": "4 Te (1 at 2.78 and 3 at 2.79 Å) [MgTe₄ tetrahedron]", "Cd": "4 Te at 2.83 Å [CdTe₄ tetrahedron]", "Te1": "2 Mg at 2.78 and 2.79 Å and 2 Cd at 2.83 Å", "Te2": "3 Mg (1 at 2.78 and 2 at 2.79 Å) and 1 Cd at 2.83 Å", "Te3": "3 Mg (2 at 2.78 and 1 at 2.79 Å) and 1 Cd at 2.83 Å"}, "lowest_mixture_of_other_formulas": [{"formula": "MgTe", "space_group": "P6_3mc", "share_of_atoms": 0.667, "formation_energy_eV_per_atom": -1.029, "structure_is_from": "the Materials Project"}, {"formula": "CdTe", "space_group": "F-43m", "share_of_atoms": 0.333, "formation_energy_eV_per_atom": -0.517, "structure_is_from": "the Materials Project"}], "energy_above_that_mixture_meV_per_atom": 2}, "notes_on_the_results": {"notes": ["Through its 4 Te, each Mg shares corners with 7 Mg (Mg–Te–Mg 110 to 111°) and 5 Cd. Through its 4 Te, Cd shares corners with 10 Mg and 2 Cd (Cd–Te–Cd 108°).", "The relaxed crystal is itself among the listed phases, one from Alexandria.", "No moments survive from a start with parallel spins.", "The band gap is direct, at Γ."]}, "run_times": {"relaxation_and_ground_state": ["The learned potential PET-MAD, first guess at the structure, which DFT may not use (12 atoms): 12 s on 4 vCPUs (AMD EPYC).", "r²SCAN+rVV10 single point, 3 runs (12 atoms): from 11 s (3×3×3 k-mesh) to 34 s (96 k-points) on 4 vCPUs, summing to 63 s.", "r²SCAN+rVV10 relaxation (12 atoms, 3×3×3 k-mesh, 4 steps): 39 s on 4 vCPUs (Intel Xeon Platinum 8488C).", "r²SCAN+rVV10 single point with band energies, 2 runs (12 atoms, 3×3×3 k-mesh): 16 s (bands at 5 k-points) and 48 s (bands at 80 k-points) on 4 vCPUs (Intel Xeon 6975P-C).", "r²SCAN+rVV10+SOC single point with band energies, 2 runs (12 atoms, 3×3×3 k-mesh): 13 s (with a search for the band edges over many further k-points) and 16 s (bands at 10 k-points) on 16 vCPUs (AMD EPYC).", "Together these used 20 vCPU-minutes."]}}